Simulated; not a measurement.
{"formula": "Rb2Cu2ZrSe4", "space_group": "C2/m", "property": "relaxed structure and formation energy", "method": {"name": "r²SCAN+rVV10", "program": "dft"}, "notes": ["A learned potential took the relaxation's first steps, and DFT finished it. No distortion of lower symmetry was looked for, except any that an order of spins or orbitals brings, so the crystal may be unstable against one.", "The hull is built from a list of measured and predicted phases of these elements, in the same method. Most of those were relaxed by a learned potential and then loosely by DFT, which in a few left the potential's cell as it was.", "In our tests the cohesive energies of 22 transition metals missed by 0.4 eV per atom on average, and a compound carries its elements' errors in proportion.", "A label such as Se1 counts that element's sites, in the structure's order.", "The formation energy is relative to bcc Rb, fcc Cu, ω-Zr (lower in r²SCAN+rVV10 than its usual form) and trigonal Se.", "r²SCAN+rVV10 puts Cu's and Ag's filled d levels too high, so such a compound's gap is typically 0.6 to 1.1 eV too narrow, and can close."], "caution": "Some of these results are doubtful; see the notes after them.", "values": {"formation_energy_eV_per_atom": -1.162, "energy_above_hull_meV_per_atom": 0, "cohesive_energy_eV_per_atom": 4.13, "band_gap_eV": 0.0, "states_at_fermi_level_per_eV_per_atom": 0.06, "unenhanced_sommerfeld_coefficient_mJ_per_K2_per_mol_of_atoms": 0.14, "density_g_per_cm3": 5.39, "volume_Å3_per_atom": 24.15, "magnetic_order": "none", "dimensions_of_bonding": 3, "is_polar": false, "nearest_neighbours_Å": {"Cu–Se": 2.43, "Zr–Se": 2.72, "Rb–Se": 3.35}, "neighbours": {"Rb": "7 Se at 3.35 to 3.52 Å", "Cu": "4 Se (1 at 2.43, 2 at 2.45 and 1 at 2.52 Å), 2 Cu at 2.77 Å and 2 Zr at 3.32 Å [CuSe₄ tetrahedron]", "Zr": "6 Se (2 at 2.72 and 4 at 2.73 Å) and 4 Cu at 3.32 Å [ZrSe₆ octahedron]", "Se1": "3 Cu (2 at 2.45 and 1 at 2.52 Å), 1 Zr at 2.72 Å and 3 Rb (2 at 3.35 and 1 at 3.46 Å)", "Se2": "1 Cu at 2.43 Å, 2 Zr at 2.73 Å and 4 Rb (2 at 3.40 and 2 at 3.52 Å)"}, "shortest_distances_of_other_pairs_Å": {"Rb–Rb": 3.74, "Rb–Cu": 3.75, "Zr–Zr": 3.96}, "lowest_mixture_of_other_formulas": [{"formula": "RbCuZrSe3", "space_group": "Cmcm", "share_of_atoms": 0.533, "formation_energy_eV_per_atom": -1.33, "structure_is_from": "Alexandria"}, {"formula": "RbCu2Se2", "space_group": "I4/mmm", "share_of_atoms": 0.222, "formation_energy_eV_per_atom": -0.65, "structure_is_by_analogy": true}, {"formula": "Rb4ZrSe4", "space_group": "P4_2/nmc", "share_of_atoms": 0.2, "formation_energy_eV_per_atom": -1.508, "structure_is_from": "Alexandria"}, {"formula": "Cu", "share_of_atoms": 0.044}], "energy_above_that_mixture_meV_per_atom": -7}, "structure": {"cell": {"a": 14.515, "b": 3.957, "c": 7.975, "beta": 108.38}, "sites": [["Rb", "4i", 0.1354, 0, 0.5615], ["Cu", "4i", 0.3188, 0, 0.0137], ["Zr", "2a", 0, 0, 0], ["Se", "4i", 0.1941, 0, 0.1738], ["Se", "4i", 0.4817, 0, 0.2238]], "relaxed_in": "r²SCAN+rVV10", "before_relaxation": {"source": "a calculated one from the Alexandria database", "space_group": "C2/m", "cell": {"a": 14.709, "b": 4.008, "c": 8.107, "beta": 108.1}, "sites": [["Rb", "4i", 0.1362, 0, 0.5647], ["Cu", "4i", 0.3205, 0, 0.0133], ["Zr", "2a", 0, 0, 0], ["Se", "4i", 0.1934, 0, 0.1717], ["Se", "4i", 0.4823, 0, 0.2222]]}}, "notes_on_the_results": {"notes": ["The states at the Fermi level are averaged over about 0.1 eV. Its bands overlap so little that this average may be what gives it most of them, so they and the Sommerfeld coefficient are only rough.", "Through its 4 Se, Cu shares edges with 2 Cu and 2 Zr, and corners with 2 Cu (Cu–Se–Cu 108°) and 1 Zr. Through its 6 Se, Zr shares edges with 4 Cu and 2 Zr, and corners with 2 Cu. That count leaves out Rb.", "Another structure of this formula, one from OQMD in space group C222, lies 22 meV per atom above the crystal.", "The relaxed crystal is itself among the listed phases, one from Alexandria.", "No lower state came from starting with parallel spins.", "It has no gap, as the valence and conduction bands overlap, by at least 0.03 eV."], "on_the_method": {"known_error": "On compounds with a large volume per atom in our tests, it missed measured formation enthalpies by 0.06 eV per atom and volumes by 1.7% on average. Its competing phases and elements may have used any of our builds. Put on one zero, their energies agreed within 0.13 meV per atom in nine of ten, but about one magnetic run in fifty ended in another state."}}, "run_times": {"relaxation_and_ground_state": ["The learned potential PET-MAD, first guess at the structure, which DFT may not use (9 atoms): 18 s on 4 vCPUs (Intel Xeon).", "r²SCAN+rVV10 single point, 2 runs (9 atoms): 11 s (160 k-points, light settings) and 14 s (48 k-points, spin-polarised) on 4 vCPUs (Intel Xeon).", "r²SCAN+rVV10 single point, 3 runs (9 atoms): from 10 s (160 k-points, spin-polarised, light settings) to 25 s (480 k-points) on 16 vCPUs (Intel Xeon), summing to 48 s.", "r²SCAN+rVV10 relaxation (9 atoms, 200 k-points, 5 steps): 14 s on 16 vCPUs (Intel Xeon).", "r²SCAN+rVV10 single point with band energies, 3 runs (9 atoms, 225 k-points): from 12 s (bands at 28 k-points) to 17 s (bands at 282 k-points) on 16 vCPUs (Intel Xeon), summing to 41 s.", "Together these used 30 vCPU-minutes."]}}